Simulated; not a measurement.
{"formula": "Ca2ZnBiSb", "space_group": "Cmc2_1", "property": "lattice thermal conductivity", "of": {"temperature_K": 600}, "method": {"name": "the phonons' Boltzmann equation with three-phonon, four-phonon and isotope scattering, and wave-like tunnelling between branches, on forces from r²SCAN+rVV10", "program": "The DFT code, phono3py 4.13 and FourPhonon 1.3, with our own scripts for the force constants", "known_error": "In our tests near 300 K, some in PBEsol, crystals that were too anharmonic for this method or had imaginary modes came out at 0.3 to 4 times the measured value."}, "notes": ["The crystal is taken as perfectly ordered, and any mixing of its elements on one kind of site, as in a solid solution, would usually lower the conductivity, and greatly if their masses differ widely.", "Wavevectors q are in the reciprocal axes of the conventional cell. After ≡ comes the shortest equivalent one.", "The vibrations are calculated without spin–orbit coupling, which can shift them with such heavy atoms.", "The remaining notes are on the crystal's structure and ground state.", "Without spin–orbit coupling, the gap in r²SCAN+rVV10 of a compound of Pb, Bi or Po can be far wider than the real one, as it is in PbTe and Bi₂Te₃.", "With spin–orbit coupling a gap in r²SCAN+rVV10 is usually too narrow, so it needn't be nearer the real one than the gap without."], "caution": "Some of these results are doubtful; see the notes after them.", "values": {"conductivity_W_per_m_K": null}, "structure": {"cell": {"a": 4.579, "b": 17.199, "c": 7.186}, "sites": [["Ca", "4a", 0, 0.0167, 0], ["Ca", "4a", 0, 0.1993, 0.2861], ["Zn", "4a", 0, 0.4101, 0.16], ["Bi", "4a", 0, 0.1705, 0.7607], ["Sb", "4a", 0, 0.4324, 0.779]], "relaxed_in": "r²SCAN+rVV10", "starting_structure": "a calculated one from the Open Quantum Materials Database"}, "ground_state": {"method": "r²SCAN+rVV10", "program": "dft", "energy_above_hull_meV_per_atom": 0, "magnetic_order": "none"}, "notes_on_the_results": {"notes": ["The conductivity isn't settled, since at 600 K the calculated widths of its phonons are on average 8.4% of their frequencies, and we trust this perturbation theory only up to 8%. Without four-phonon scattering, whose calculated rates are unsure once they are so high, the mean width would be 4.9%. The fitted force constants give no imaginary phonon.", "The solution itself came to 0.63 W/(m K), as a mean over directions. That and the figures below may be far off, and count as no values. In our tests, crystals that were too anharmonic mostly came out at 0.4 to 0.9 times their measured conductivities, but CuI at 4 times. The force constants were fitted to the forces in 142 randomly displaced supercells, with Born charges found by perturbation theory with r²SCAN.", "By direction, the solution came to 0.84 W/(m K) along a, 0.50 along b and 0.55 along c.", "The heat capacity is 1.45 MJ/(m³ K). In displacements as large as classical thermal motion's, the cubic forces are 28% of the harmonic ones. The strongest bonds set that figure, which says little of a loosely held atom. Over all the modes, most of which carry little heat, the phonons' widths are on average 8.4% of their frequencies, and would be 4.9% without four-phonon scattering. Four-phonon collisions make 21% of the scattering of those that carry the heat.", "Half of the heat is carried by phonons below 34 cm⁻¹, and nine tenths below 168, in a spectrum that reaches 244. Half is carried by free paths of over 9.0 nm, in modes that hold 0.61% of the heat capacity. Half is carried by phonons that are faster than 1.8 km/s, and half by those that live longer than 4.3 ps. These medians follow whichever modes still carry the heat, so more scattering can raise them.", "By frequency, in steps of 20 cm⁻¹ from zero, the shares of the heat are 22, 35, 15, 7, 3, 4, 3, 2, 2 and 4%, with 5% above 200. By branch, counted from the lowest at each wavevector, the first 6 carry 15, 21, 27, 7, 2 and 3%, and the other 24 together 25%.", "These are the 8 modes with the largest shares of the heat on this mesh of 810 wavevectors, each with its number of equivalent wavevectors, its frequency, speed and lifetime, and their joint share: branch 3 at q = (1/15, 0, 0), ×2, 20 cm⁻¹, 4.0 km/s, 39 ps, 7.4%; branch 2 at q = (0, 0, 1/9), ×2, 12 cm⁻¹, 2.3 km/s, 53 ps, 3.7%; branch 3 at q = (1/15, 0, 1/9), ×4, 27 cm⁻¹, 3.6 km/s, 12 ps, 3.4%; branch 1 at q = (1/15, 0, 0), ×2, 11 cm⁻¹, 2.3 km/s, 52 ps, 3.3%; branch 3 at q = (0, 1/3, 0), ×2, 24 cm⁻¹, 3.5 km/s, 12 ps, 2.5%; branch 2 at q = (1/15, 1/3, 0), ×4, 17 cm⁻¹, 2.0 km/s, 19 ps, 2.0%; branch 3 at q = (1/15, 1/3, 1/9), ×8, 35 cm⁻¹, 3.4 km/s, 3.7 ps, 1.9%; branch 3 at q = (0, 0, 1/9), ×2, 16 cm⁻¹, 2.9 km/s, 15 ps, 1.6%. The modes nearest Γ also stand for the longer waves that the mesh misses, so their shares, and those of the lowest frequencies, depend on the mesh. The four-phonon rates are sampled at random, so the lifetime and share of a mode that is scattered mostly that way can be far off.", "It would be 26% higher without four-phonon scattering, the same with one isotope of each element, and the same by relaxation times, which treat every collision as resisting the flow. Tunnelling between modes gives 24% of it, or 0.15 W/(m K), which is left out of the shares of the heat above. Our own correction for the longest sound waves, which phono3py's mesh samples poorly, gives 11% of the conductivity. In grains of 100 nm, whose walls scatter every phonon, it is 0.54 W/(m K), or 86% as much. That includes 0.15 W/(m K) of tunnelling, which was calculated again with the walls' scattering added to the modes' widths. Of the heat in those grains, tunnelling aside, half is carried below 42 cm⁻¹ and nine tenths below 184, and the lowest three branches carry 56%. With tunnelling, the conductivity within such a grain is 0.68 W/(m K) along a, 0.45 along b and 0.48 along c. Tunnelling isn't calculated again for the mean values without four-phonon scattering and with one isotope of each element, but is held at 0.15 W/(m K).", "By the fitted force constants, the lowest optical mode at Γ is 47 cm⁻¹, moving the atoms mostly along c, with 89% of its kinetic energy on Bi; and the lowest mode of the waves that double the cell, at the zone-boundary point q = (1, 0, 0) ≡ (0, 1, 0), is 22 cm⁻¹, moving the atoms mostly along c, with 50% of its kinetic energy on Bi, 26% on Sb, 14% on Zn and 10% on Ca. Under 40 cm⁻¹ the fit can be off by tens of cm⁻¹, and can hide a weak instability. A mode can be low because its atoms are heavy, so these shares needn't show which atom is held most loosely.", "At 600 K its phonons are strongly damped. Heat then also shifts their frequencies, which is left out, and can change the value by a third or more.", "A separate calculation of its harmonic spectrum, by frozen waves, found no imaginary mode at its own wavevectors."]}, "run_times": {"this_property": ["Drawing of randomly displaced supercells: 1 s on 4 vCPUs (AMD EPYC).", "r²SCAN+rVV10 single point, 146 runs: from 18 s (30 atoms, 24 k-points) to 69 s (50 atoms, 40 k-points) on 16 vCPUs (AMD EPYC), summing to 82 min.", "r²SCAN DFPT permittivity and Born charges with their ground state (10 atoms, 160 k-points, further k-points of its own for the field's response): 1.8 min on 16 vCPUs (AMD EPYC).", "phono3py and FourPhonon, phonon Boltzmann transport with three-phonon scattering and randomly sampled four-phonon processes, after a fit of force constants to given forces (10 atoms, 810 three-phonon q-points): 3.4 min on 16 vCPUs (AMD EPYC).", "Together these used 23 vCPU-hours."]}}